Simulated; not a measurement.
{"material": "amorphous SiO₂/largely crystalline HfO₂ with an oxide layer of 75% Lu and 25% Ho", "family": "dipole layers between amorphous silica and largely crystalline hafnia", "design": {"dopant": "Ho", "codopant": "Lu", "share": 75}, "added_cations_1e14_per_cm2": {"Ho": 1.81, "Lu": 5.44}, "method": "Learned potentials made this structure. NEP89 quenched the two films, and PET-MAD relaxed them, and then, with every mass set to 25 u, melted the middle of the stack at 5000 K, held it at 3200 K for 4.5 ps, cooled it to 1400 K in 9 ps and then to 100 K, and relaxed it. r²SCAN in our DFT code at 500 eV (PAW, Γ point, dipole correction) then relaxed it for up to 12 steps, towards 0.12 eV/Å. Atoms tagged 0 stayed where the potentials put them, and those tagged 2 moved as one body. The undoped stacks' and crystalline oxides' values were calculated beforehand in our DFT code, with the same PAW files. A threshold shift is the vacuum step of a blank, which is the same stack with a layer of HfO₂, less this stack's. The learned potential is poor for open 4f shells, so it melted Y in place of Ho, and only the DFT relaxation tells the two apart. There Ho is trivalent, with its 4f electrons held in the core, so their levels are left out of the gap.", "check_against_measurements": "This method missed its check: for six elements, differences between mean shifts were 0.32 V off, where 0.25 was allowed and predicting no change gives 0.44. That supports a large change's direction, and not its size. The other quantities are unchecked. No measured shift was compared for Ho. No measured shift was compared for Lu.", "limits": "There is no silicon channel, gate metal or fixed charge, and the layer was put at the interface by hand. The potentials have no explicit long-range electrostatics. PET-MAD's energies favour large dipoles more than r²SCAN's do, so it probably exaggerates differences between layers. The slab's free faces can set its gap. The melt's height is fixed by an assumed volume for each oxide, which the added thickness mostly repeats.", "note": "This is one small glass. Its step scatters from glass to glass by 0.6 to 1.2 V, depending on the layer, so only the mean of many is a prediction. A state's shares are as our DFT code divides it among the atoms, and another division would give other shares.", "caution": "Some of these results are doubtful; see the notes after them.", "zero_of_the_shifts": "The blank only adds HfO₂ to HfO₂, which should shift nothing, yet its vacuum step lies 0.26 ± 0.05 V from that of the stack with no layer, for an unknown cause. So the zero of these shifts is unsure by about that much, and those from the blank were mostly more negative than the measured ones. This layer's mean shift is negative from the blank and positive from the stack with no layer, so the calculation doesn't show which way it moves a threshold.", "threshold_shift_of_all_cells_V": {"mean": -0.136, "standard_error": 0.077, "cells": 128, "mean_from_the_stack_with_no_layer": 0.129}, "r2SCAN": {"vacuum_step_hafnia_less_silica_eV": -0.666, "slab_gap_eV": 3.883, "highest_filled_state_shares": {"O": 0.96, "Si": 0.0, "Hf": 0.04, "Ho": 0.0, "Lu": 0.0}, "lowest_empty_state_shares": {"O": 0.53, "Si": 0.02, "Hf": 0.32, "Ho": 0.05, "Lu": 0.08}, "threshold_shift_V": -0.101, "largest_force_left_eV_per_angstrom": 0.239, "dopants": {"Ho": {"effective_coordination_number": 5.64, "oxygen_bond_angstrom": 2.263, "share_of_its_oxygens_on_Si": 0.33, "share_of_its_oxygens_on_Hf": 0.83}, "Lu": {"effective_coordination_number": 4.97, "oxygen_bond_angstrom": 2.186, "share_of_its_oxygens_on_Si": 0.58, "share_of_its_oxygens_on_Hf": 0.54}}, "Si_O_Si_bridges": 39, "oxygens_on_one_Si": 18, "O_O_bonds": 0}, "structure_from_the_learned_potentials": {"cell_angstrom": [10.5, 10.5, 29.0], "elements": "O Si Si O O Si Si O O Si O O O O O O Si Si O O O O O Si O O O O O Si O O Si Si Si O O O O O Si O Si O O Si O Si O O O O O O Si Si Si O Si O Si O O O O O Si Si Si O O O O O Hf O O O O O Hf O Hf O Hf O O O O Hf O O O O O Hf O Hf Hf O Hf O O Hf Hf O O O O Hf O O Hf O O Hf Hf O Hf Hf O Hf Hf O O O Hf O O O O Hf O Hf O O Hf Hf O O O O O O Ho Lu Lu O O Lu O Ho O O Lu O O O O O O O Lu Lu", "tags": "10001001011011011111001100001111101001110010110010011001110010110010011122221221212122121122222112222121121211221221121211111121211221122211111111111111111111111111", "positions_angstrom": [[10.439, 4.849, 9.375], [0.858, 0.258, 6.485], [0.683, 7.931, 6.138], [0.767, 7.976, 7.768], [7.585, 1.51, 12.988], [5.648, 7.048, 6.392], [1.409, 3.101, 6.55], [3.776, 6.485, 14.227], [6.904, 7.275, 5.34], [0.998, 1.751, 11.94], [8.273, 10.214, 11.154], [8.52, 2.298, 8.013], [9.776, 8.372, 12.118], [3.748, 6.869, 10.178], [2.857, 6.079, 7.857], [8.242, 7.714, 19.725], [2.618, 5.702, 13.392], [6.461, 1.364, 11.841], [8.081, 7.353, 13.944], [1.846, 8.614, 10.052], [10.346, 3.455, 6.292], [1.143, 9.414, 5.604], [7.119, 2.432, 17.138], [9.796, 9.71, 11.204], [4.306, 6.373, 5.736], [8.108, 4.556, 6.791], [7.948, 8.412, 7.424], [8.141, 2.042, 5.54], [9.042, 5.931, 11.706], [7.801, 2.764, 9.459], [5.516, 2.446, 15.189], [3.217, 4.273, 12.882], [4.944, 10.126, 15.801], [8.178, 8.204, 5.804], [6.9, 9.358, 10.961], [1.36, 10.481, 8.008], [1.685, 6.778, 5.61], [0.766, 2.538, 10.522], [6.4, 9.322, 9.429], [2.122, 6.752, 12.212], [8.206, 0.493, 6.093], [6.148, 6.028, 7.54], [8.512, 7.348, 12.397], [6.993, 0.261, 7.188], [2.619, 6.642, 16.758], [2.812, 7.822, 11.102], [1.627, 2.932, 8.137], [8.802, 3.104, 6.616], [10.026, 9.476, 9.618], [5.395, 8.51, 7.121], [6.852, 3.969, 9.042], [8.705, 3.563, 10.574], [4.538, 4.447, 9.439], [9.749, 0.4, 6.608], [2.838, 5.842, 6.263], [1.071, 3.712, 9.48], [9.107, 5.135, 10.293], [9.01, 0.57, 15.952], [6.639, 9.308, 7.857], [1.596, 1.596, 5.917], [5.721, 3.136, 16.647], [2.412, 4.269, 5.978], [7.208, 7.878, 11.526], [5.243, 2.341, 12.27], [9.667, 7.594, 5.614], [8.064, 9.692, 5.098], [3.437, 5.565, 9.282], [0.899, 9.18, 8.859], [7.376, 5.182, 8.109], [8.267, 6.002, 9.188], [0.414, 2.502, 13.219], [2.254, 4.654, 10.096], [4.652, 6.582, 22.09], [4.322, 8.332, 23.901], [3.173, 10.082, 23.475], [7.13, 4.832, 23.855], [0.138, 4.81, 20.31], [9.575, 8.335, 23.898], [7.173, 10.086, 21.895], [0.99, 0.877, 17.674], [0.509, 1.333, 22.369], [8.268, 5.42, 18.719], [5.766, 4.832, 22.376], [5.941, 8.565, 20.143], [3.176, 3.082, 23.473], [1.878, 4.838, 23.851], [6.965, 10.442, 18.565], [7.179, 6.576, 21.893], [3.232, 8.968, 19.634], [4.814, 10.264, 19.285], [4.649, 3.082, 22.082], [4.648, 10.085, 22.09], [9.9, 6.586, 22.085], [1.877, 1.333, 23.841], [9.574, 4.838, 23.901], [1.417, 10.108, 19.475], [0.616, 6.401, 18.172], [8.429, 6.583, 23.478], [5.764, 1.335, 22.38], [9.572, 1.328, 23.897], [8.427, 3.084, 23.483], [1.307, 8.509, 14.939], [1.924, 3.086, 21.889], [0.066, 3.0, 19.493], [2.634, 1.936, 17.435], [7.179, 3.083, 21.897], [3.116, 0.971, 19.273], [9.9, 3.087, 22.093], [0.682, 1.306, 20.328], [7.579, 1.633, 14.912], [9.894, 10.083, 22.08], [7.133, 8.332, 23.847], [8.373, 4.433, 16.944], [1.924, 10.08, 21.888], [1.928, 6.582, 21.888], [7.979, 9.595, 20.031], [2.47, 7.319, 18.687], [4.318, 1.337, 23.901], [0.712, 6.84, 16.055], [3.176, 6.582, 23.476], [5.61, 4.87, 20.178], [8.576, 1.177, 17.989], [9.861, 6.536, 19.664], [2.017, 3.324, 18.688], [1.579, 8.879, 17.741], [9.786, 5.39, 15.993], [0.515, 4.837, 22.374], [2.222, 2.614, 15.566], [1.88, 8.335, 23.845], [3.872, 0.164, 14.68], [0.605, 8.196, 20.192], [8.427, 10.082, 23.477], [7.13, 1.337, 23.856], [6.386, 6.589, 19.306], [9.617, 8.142, 16.426], [4.32, 4.828, 23.896], [0.513, 8.336, 22.37], [5.762, 8.334, 22.377], [4.417, 6.662, 18.579], [4.493, 3.034, 17.663], [8.77, 2.072, 19.673], [5.428, 1.377, 20.276], [2.627, 1.69, 12.048], [0.337, 0.27, 11.816], [4.747, 6.446, 16.354], [3.209, 8.602, 14.023], [3.845, 3.331, 11.063], [4.805, 8.514, 15.616], [3.538, 8.877, 12.023], [0.287, 3.61, 14.94], [5.897, 10.326, 11.796], [4.111, 3.163, 19.925], [1.335, 5.474, 14.414], [6.533, 10.338, 15.5], [7.656, 8.323, 15.776], [6.897, 1.724, 10.289], [6.23, 4.669, 16.494], [6.682, 7.2, 17.292], [4.434, 0.201, 17.238], [9.56, 10.086, 18.852], [8.603, 3.295, 15.113], [9.761, 3.073, 17.561], [3.629, 2.183, 13.924], [0.314, 9.856, 16.274]]}, "structure_after_r2SCAN": {"cell_angstrom": [10.5, 10.5, 29.0], "elements": "O Si Si O O Si Si O O Si O O O O O O Si Si O O O O O Si O O O O O Si O O Si Si Si O O O O O Si O Si O O Si O Si O O O O O O Si Si Si O Si O Si O O O O O Si Si Si O O O O O Hf O O O O O Hf O Hf O Hf O O O O Hf O O O O O Hf O Hf Hf O Hf O O Hf Hf O O O O Hf O O Hf O O Hf Hf O Hf Hf O Hf Hf O O O Hf O O O O Hf O Hf O O Hf Hf O O O O O O Ho Lu Lu O O Lu O Ho O O Lu O O O O O O O Lu Lu", "tags": "10001001011011011111001100001111101001110010110010011001110010110010011122221221212122121122222112222121121211221221121211111121211221122211111111111111111111111111", "positions_angstrom": [[10.441, 4.781, 9.319], [0.858, 0.258, 6.485], [0.683, 7.931, 6.138], [0.767, 7.976, 7.768], [7.72, 1.786, 12.8], [5.648, 7.048, 6.392], [1.409, 3.101, 6.55], [4.216, 6.653, 14.01], [6.904, 7.275, 5.34], [1.093, 1.818, 12.09], [8.355, 10.248, 11.2], [8.52, 2.298, 8.013], [9.906, 8.4, 12.086], [3.922, 6.87, 10.042], [2.857, 6.079, 7.857], [8.755, 8.106, 19.434], [2.986, 5.858, 13.293], [6.55, 1.431, 11.759], [8.269, 7.335, 13.868], [1.912, 8.604, 9.992], [10.346, 3.455, 6.292], [1.143, 9.414, 5.604], [7.645, 2.712, 16.904], [9.88, 9.773, 11.231], [4.306, 6.373, 5.736], [8.108, 4.556, 6.791], [7.948, 8.412, 7.424], [8.141, 2.042, 5.54], [9.16, 5.941, 11.637], [7.811, 2.762, 9.435], [5.973, 2.713, 15.005], [3.454, 4.382, 12.768], [5.614, 10.326, 15.596], [8.178, 8.204, 5.804], [6.99, 9.39, 10.967], [1.36, 10.481, 8.008], [1.685, 6.778, 5.61], [1.145, 2.618, 10.622], [6.452, 9.348, 9.443], [2.377, 6.837, 12.114], [8.206, 0.493, 6.093], [6.148, 6.028, 7.54], [8.649, 7.357, 12.322], [6.993, 0.261, 7.188], [3.137, 7.14, 16.485], [2.995, 7.857, 10.953], [1.627, 2.932, 8.137], [8.802, 3.104, 6.616], [10.067, 9.528, 9.645], [5.395, 8.51, 7.121], [6.852, 3.969, 9.042], [8.739, 3.538, 10.548], [4.466, 4.306, 9.318], [9.749, 0.4, 6.608], [2.838, 5.842, 6.263], [1.152, 3.759, 9.477], [9.137, 5.11, 10.255], [9.673, 1.156, 15.635], [6.639, 9.308, 7.857], [1.596, 1.596, 5.917], [6.207, 3.352, 16.479], [2.412, 4.269, 5.978], [7.323, 7.898, 11.492], [5.279, 2.38, 12.06], [9.667, 7.594, 5.614], [8.064, 9.692, 5.098], [3.498, 5.545, 9.239], [0.899, 9.18, 8.859], [7.376, 5.182, 8.109], [8.293, 5.99, 9.169], [0.395, 2.647, 13.248], [2.253, 4.795, 10.082], [5.183, 7.002, 21.855], [4.853, 8.751, 23.666], [3.704, 10.502, 23.24], [7.662, 5.252, 23.62], [0.717, 5.247, 20.069], [10.106, 8.754, 23.663], [7.704, 10.505, 21.66], [1.247, 1.401, 17.531], [1.041, 1.752, 22.134], [8.811, 5.742, 18.631], [6.297, 5.251, 22.141], [6.46, 8.949, 19.92], [3.707, 3.501, 23.238], [2.41, 5.257, 23.616], [7.574, 10.836, 18.35], [7.71, 6.996, 21.658], [3.725, 9.362, 19.437], [5.321, 10.609, 19.082], [5.18, 3.502, 21.847], [5.179, 10.504, 21.855], [10.432, 7.005, 21.85], [2.408, 1.752, 23.606], [10.105, 5.257, 23.666], [1.847, 10.532, 19.279], [1.106, 6.914, 17.905], [8.96, 7.002, 23.243], [6.296, 1.754, 22.145], [10.103, 1.748, 23.662], [8.959, 3.503, 23.248], [1.912, 8.854, 14.656], [2.455, 3.506, 21.654], [0.544, 3.462, 19.216], [2.988, 2.372, 17.313], [7.711, 3.502, 21.662], [3.58, 1.314, 18.96], [10.431, 3.506, 21.858], [1.199, 1.789, 20.098], [8.099, 2.046, 14.679], [10.425, 10.502, 21.845], [7.664, 8.751, 23.612], [8.723, 4.969, 16.759], [2.455, 10.499, 21.653], [2.46, 7.001, 21.653], [8.512, 9.987, 19.811], [2.993, 7.812, 18.398], [4.85, 1.756, 23.666], [1.178, 7.252, 15.816], [3.707, 7.001, 23.241], [6.09, 5.257, 19.937], [9.221, 1.535, 17.705], [10.387, 6.95, 19.446], [2.536, 3.821, 18.483], [2.108, 9.435, 17.482], [10.123, 5.932, 15.808], [1.046, 5.256, 22.139], [2.548, 2.796, 15.389], [2.412, 8.754, 23.61], [4.478, 0.353, 14.539], [1.134, 8.601, 19.966], [8.959, 10.501, 23.242], [7.661, 1.756, 23.621], [6.91, 6.95, 19.104], [10.172, 8.701, 16.04], [4.852, 5.248, 23.661], [1.045, 8.755, 22.135], [6.293, 8.753, 22.142], [4.96, 7.118, 18.303], [4.958, 3.179, 17.464], [9.286, 2.55, 19.32], [5.895, 1.779, 20.038], [2.686, 1.668, 12.332], [0.379, 0.375, 11.843], [5.244, 6.724, 16.136], [3.826, 8.836, 13.776], [3.708, 3.233, 10.964], [5.592, 8.707, 15.296], [3.827, 8.948, 11.73], [0.556, 3.899, 14.949], [6.041, 10.367, 11.863], [4.631, 3.538, 19.712], [1.768, 5.689, 14.395], [7.189, 10.648, 15.31], [8.142, 8.544, 15.554], [6.95, 1.649, 10.181], [6.574, 4.924, 16.386], [7.322, 7.292, 17.052], [5.122, 0.24, 17.068], [10.12, 10.468, 18.739], [8.858, 3.844, 14.9], [10.295, 3.635, 17.211], [4.033, 2.373, 13.896], [0.948, 10.344, 15.889]]}, "notes_on_the_results": {"known_limit": "Where our DFT code holds a lanthanide's 4f shell in the core, it uses pslibrary's PAW files with an added f projector. That projector was set by agreement with VASP, so a repeat in VASP isn't wholly independent. "}, "run_times": ["melt and quench of 2 cells with the learned potential PET-MAD, 64 runs (164 atoms): 2,231 to 6,120 s each on 4 vCPUs (AMD EPYC, Intel Xeon).", "r²SCAN relaxation in our DFT code, 128 runs (164 atoms): 119 to 1,340 s each on 16 vCPUs (AMD EPYC, Intel Xeon).", "HSE06 single point in our DFT code, 4 runs (164 atoms): 562 to 1,025 s each on 16 vCPUs (AMD EPYC, Intel Xeon)."]}